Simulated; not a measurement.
{"formula": "CuAs", "space_group": "P6_3/mmc", "property": "relaxed structure and formation energy", "method": {"name": "r²SCAN", "program": "dft", "known_error": "On compounds other than oxides and halides in our tests, it missed measured formation enthalpies by 0.06 eV per atom and volumes by 1.6% on average. Its competing phases and elements may have used any of our builds. Put on one zero, their energies agreed within 0.13 meV per atom in nine of ten, but about one magnetic run in fifty ended in another state."}, "notes": ["A learned potential took the relaxation's first steps, and DFT finished it. No distortion of lower symmetry was looked for, except any that an order of spins or orbitals brings, so the crystal may be unstable against one.", "The hull is built from a list of measured and predicted phases of these elements, in the same method. Most of those were relaxed by a learned potential and then loosely by DFT, which in a few left the potential's cell as it was.", "In our tests the cohesive energies of 22 transition metals missed by 0.4 eV per atom on average, and a compound carries its elements' errors in proportion.", "The states at the Fermi level are averaged over about 0.1 eV.", "The formation energy is relative to fcc Cu and black As (not its usual form).", "The relaxed crystal is itself among the listed phases, one from the Materials Project."], "values": {"formation_energy_eV_per_atom": 0.056, "energy_above_hull_meV_per_atom": 62, "cohesive_energy_eV_per_atom": 3.33, "band_gap_eV": 0.0, "states_at_fermi_level_per_eV_per_atom": 0.42, "unenhanced_sommerfeld_coefficient_mJ_per_K2_per_mol_of_atoms": 0.99, "density_g_per_cm3": 7.28, "volume_Å3_per_atom": 15.78, "magnetic_order": "none", "dimensions_of_bonding": 3, "is_polar": false, "nearest_neighbours_Å": {"Cu–Cu": 2.48, "Cu–As": 2.54}, "neighbours": {"Cu": "2 Cu at 2.48 Å and 6 As at 2.54 Å [CuAs₆ octahedron, angles 82 to 98°]", "As": "6 Cu at 2.54 Å"}, "lowest_mixture_of_other_formulas": [{"formula": "CuAs10", "space_group": "P-1", "share_of_atoms": 0.55, "formation_energy_eV_per_atom": -0.011, "structure_is_by_analogy": true}, {"formula": "Cu", "share_of_atoms": 0.45}], "energy_above_that_mixture_meV_per_atom": 62}, "structure": {"cell": {"a": 3.831, "c": 4.968}, "sites": [["Cu", "2a", 0, 0, 0], ["As", "2c", "1/3", "2/3", 0.25]], "relaxed_in": "r²SCAN", "before_relaxation": {"source": "a calculated one from the Materials Project", "space_group": "P6_3/mmc", "cell": {"a": 3.83, "c": 4.96}, "sites": [["Cu", "2a", 0, 0, 0], ["As", "2c", "1/3", "2/3", 0.25]]}}, "notes_on_the_results": {"notes": ["Through its 6 As, Cu shares faces with 2 Cu, edges with 6 Cu, and corners with 12 Cu (Cu–As–Cu 128°).", "Learned potentials relaxed some other structures of this formula and put them higher, and DFT didn't calculate them. The nearest is in space group C2/m, and is estimated to lie about 140 meV per atom higher.", "No lower state came from starting with parallel spins."]}, "run_times": {"relaxation_and_ground_state": ["The learned potential PET-MAD, first guess at the structure, which DFT may not use (4 atoms): 21 s on 4 vCPUs (Intel Xeon).", "r²SCAN single point, 4 runs (4 atoms): from 4 s (180 k-points, spin-polarised) to 7 s (567 k-points, spin-polarised, light settings) on 4 vCPUs, summing to 20 s.", "r²SCAN relaxation, 2 runs (4 atoms, 5 steps): 8 s (800 k-points) and 14 s (4,046 k-points) on 4 vCPUs (Intel Xeon 6975P-C).", "r²SCAN single point with band energies (4 atoms, 800 k-points, bands at 255 k-points): 7 s on 4 vCPUs (Intel Xeon 6975P-C).", "Together these used 4.7 vCPU-minutes."]}}